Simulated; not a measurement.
{"fragment": "O2", "formula": "O2", "face": "CsCl-type RuSi(110)", "about": "Part of a network of reactions for the thermal atomic layer deposition of RuSi on itself. The slab was cut from the crystal at rev-vdW-DF2's lattice (a = 2.931 Å), and is 6.3 Å thick, with its lowest 50% of atoms held and Ru and Si outermost. In rev-vdW-DF2 it had the lowest surface energy of 8 endings of 5 low-index faces that aren't polar, each in its smallest cell, at chemical potentials midway between those of the film's equilibria with its two neighbouring solids. In rev-vdW-DF2's tests of this slab with Cl, CO and an adatom, a finer k-mesh than the energies' moved an energy of adsorption by up to 0.03 eV (1.5%), a wider cell (where the site was the same) by 0.02 eV (1.1%), and more held layers by 0.04 eV (2.2%), where the percentages are of those energies' mean size. The film is taken to be this form of the crystal, though it may grow in another, or be amorphous.", "method": "Plane-wave PAW DFT. rev-vdW-DF2 made the structures and vibrations, from starts that learned potentials proposed, and r²SCAN+rVV10, optB88-vdW and RPBE are single points on those structures. optB88-vdW is close kin to rev-vdW-DF2, so their agreement shows little, and RPBE has no dispersion, so it binds large fragments too weakly. A star marks what is adsorbed. Each fragment is alone in its cell on a clean face, where a film that grows is crowded and rough. Energies are electronic, with no zero-point energy unless they say so. The slab is Ru32Si32, with its lowest 32 atoms held, in a cell of 0.97 nm² by 20 Å, with a dipole correction. Its k-mesh is 2×2 shifted for structures and 3×3 for energies, which are extrapolated from a Gaussian smearing of 0.2 eV. Each energy had a search for lower electronic states. rev-vdW-DF2's also tested for a magnet, and the other methods have spin only where it found one. Free molecules and solids were relaxed in rev-vdW-DF2 too, in cells and meshes of their own, and each method has one cutoff for them and the slab. Atoms count as bonded within 1.22 times the sum of their covalent radii plus 0.1 Å, and hollows of different stacking aren't told apart. Wavenumbers are with the slab held still, so by the reduced mass the stretch of a bond to one of its atoms is too low, by up to about half where that atom is much the lighter.", "search": "The learned potential PET-MAD relaxed 40 starts, which were made by bringing the free molecule down onto the face, and as that could put its centre on the slab, 24 more that were docked. It then tried 16 changes to the lowest. Another learned potential relaxed 48 more starts. DFT relaxed 2 of the proposed structures.", "known_errors": ["Against 9 binding energies of H, O and small molecules on Ru, Rh and Ir, derived from measurements, the mean absolute error was 0.33 eV (29% of the mean size) in rev-vdW-DF2, 0.49 (43%) in r²SCAN+rVV10, 0.33 (29%) in optB88-vdW and 0.29 (25%) in RPBE. In rev-vdW-DF2, all of them were too strong. RPBE's error is mostly that of NH₃ and two alkanes, which it binds too weakly or not at all. In rev-vdW-DF2, 7 differences between them of over 0.2 eV (0.61 on average) were 25% off, and 100% had the right sign. So rev-vdW-DF2 missed our pass mark (0.2 eV and 25%, with differences under 50% off and 85% right in sign). Trends between faces are barely tested. No measured case had a halogen, a precursor or a large ligand, or was on Mo or a compound.", "A random 75 early fragments were searched again, about three times as hard and from another seed. In rev-vdW-DF2 that found a state over 0.1 eV lower (3% of a mean formation energy) in 6 of them, by at most 0.8 eV. The larger ones among them had had about 50 to 65 starts on PET-MAD, where later ones have 112."], "first_starts_that_became_something_else_on_PET-MAD": {"2 O*": 21}, "adsorption_energy_eV": {"reaction": "O2(g) → O2*", "unpaired_electrons_in_the_gas": 2, "rev-vdW-DF2": -1.6, "r²SCAN+rVV10": -1.55, "optB88-vdW": -1.65, "RPBE": -0.77, "range": "0.88 eV, 63% of their mean size (0.10 eV without RPBE)", "signs": "agree"}, "formation_energy_eV": {"reaction": "2 H2O(g) → O2* + 2 H2(g)", "rev-vdW-DF2": 3.25, "r²SCAN+rVV10": 3.42, "optB88-vdW": 3.12, "RPBE": 3.95, "range": "0.83 eV, 24% of their mean size (0.30 eV without RPBE)", "signs": "agree"}, "desorption": {"about": "Whole, by detailed balance with an ideal gas, assuming that every collision sticks with no barrier, on 15 sites a nm². It may react sooner. The adsorbate's atoms vibrate harmonically on a rigid slab, with imaginary modes and those under 50 cm⁻¹ raised to that, which understates the entropy of what is loosely bound.", "°C": [200, 300, 400], "rev-vdW-DF2_zero_point_change_on_adsorbing_eV": 0.03, "free_energy_of_adsorption_at_10_Pa_eV": {"rev-vdW-DF2": [-0.39, -0.14, 0.1], "r²SCAN+rVV10": [-0.34, -0.09, 0.16], "optB88-vdW": [-0.44, -0.19, 0.05], "RPBE": [0.44, 0.69, 0.93]}, "log10_rate_constant_per_s": {"rev-vdW-DF2": [0.0, 2.9, 4.9], "r²SCAN+rVV10": [0.6, 3.3, 5.3], "optB88-vdW": [-0.5, 2.4, 4.5], "RPBE": [8.8, 10.2, 11.1], "range": [9.3, 7.8, 6.6], "range_without_RPBE": [1.1, 0.9, 0.8]}}, "in_rev-vdW-DF2": {"bonded": "O to 1 Ru; O to 1 Ru and 1 Si", "bonds_to_the_slab_Å": {"O1–Ru(s)": [2.02], "O2–Si(s)": [1.75], "O2–Ru(s)": [2.26]}, "own_bonds_Å": {"O1–O2": 1.52}, "bader_charge_e": -1.3, "bader_charges_e": {"O1": -0.47, "O2": -0.83}, "work_function_eV": {"clean": 5.14, "with_it": 5.46}, "d_band_centre_of_the_bonded_atoms_when_clean_eV": -1.33, "largest_move_of_a_slab_atom_Å": 0.27, "wavenumbers_cm-1": "136 189 311 396 507 564", "poses_and_their_eV_above_it_on_the_structures_mesh": [["O to 1 Ru; O to 1 Ru and 1 Si", 0.0], ["O to 1 Si; O to 2 Ru", 0.11]], "structure_Å": "O1 0.00 0.00 1.67; O2 -1.26 -0.81 1.40; Ru(s) 0.98 -0.09 -0.10; Si(s) -1.90 0.08 0.04; Ru(s) -0.70 -2.39 -0.12"}, "run_times": ["a search for a fragment's poses with the learned potential PET-MAD (66 atoms): 218 s on 16 vCPUs (AMD EPYC).", "relaxations with a learned potential, and not DFT (66 atoms): 5 s on one shared H100.", "rev-vdW-DF2 relaxation of a slab, 3 runs (64 to 66 atoms): 22 to 80 s each on 16 vCPUs (AMD EPYC).", "rev-vdW-DF2 single point on a slab, with a search for lower electronic states, 3 runs (64 to 66 atoms): 17 to 189 s each on 16 vCPUs (AMD EPYC).", "r²SCAN+rVV10 single point on a slab, with a search for lower electronic states, 2 runs (64 to 66 atoms): 83 to 117 s each on 16 vCPUs (AMD EPYC, Intel Xeon).", "optB88-vdW single point on a slab, with a search for lower electronic states, 2 runs (64 to 66 atoms): 26 to 28 s each on 16 vCPUs (AMD EPYC).", "RPBE single point on a slab, with a search for lower electronic states, 2 runs (64 to 66 atoms): 24 s each on 16 vCPUs (AMD EPYC).", "rev-vdW-DF2 force constants of an adsorbate by finite differences in the DFT code (66 atoms): 139 s on 16 vCPUs (AMD EPYC)."]}